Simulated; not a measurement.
{"formula": "BaCa2Au6", "space_group": "Immm", "property": "relaxed structure and formation energy", "method": {"name": "r²SCAN", "program": "our DFT code", "known_error": "On alloys and other crystals with few anions or none in our tests, it missed measured formation enthalpies by 0.05 eV per atom and volumes by 1.5% on average. Its competing phases and elements may have used any of our builds. Put on one zero, their energies agreed within 0.13 meV per atom in nine of ten, but about one magnetic run in fifty ended in another state."}, "notes": ["A learned potential took the relaxation's first steps, and DFT finished it. No distortion of lower symmetry was looked for, except any that an order of spins or orbitals brings, so the crystal may be unstable against one.", "The values with spin–orbit coupling rest on a further run, with no atom moved. All the others leave it out. In our tests on six compounds, our DFT code and VASP differed by 0.01 eV per atom on average in the coupling's effect on the formation energy.", "The hull is built from a list of measured and predicted phases of these elements, in the same method. Most of those were relaxed by a learned potential and then loosely by DFT, which in a few left the potential's cell as it was.", "In our tests the cohesive energies of 22 transition metals missed by 0.4 eV per atom on average, and a compound carries its elements' errors in proportion.", "The states at the Fermi level are averaged over about 0.1 eV.", "A label such as Au1 counts that element's sites, in the structure's order.", "The formation energy is relative to bcc Ba, fcc Ca and fcc Au.", "Our list of phases has no other structure of this formula, so none was compared."], "structure": {"cell": {"a": 3.93, "b": 7.936, "c": 14.305}, "sites": [["Ba", "2a", 0, 0, 0], ["Ca", "4j", 0.5, 0, 0.3592], ["Au", "4h", 0, 0.1733, 0.5], ["Au", "8l", 0, 0.3007, 0.3193]], "relaxed_in": "r²SCAN", "before_relaxation": {"source": "a calculated one from the Alexandria database", "space_group": "Immm", "cell": {"a": 3.914, "b": 8.072, "c": 14.474}, "sites": [["Ba", "2a", 0, 0, 0], ["Ca", "4j", 0.5, 0, 0.3591], ["Au", "4h", 0, 0.1719, 0.5], ["Au", "8l", 0, 0.3054, 0.3201]]}}, "values": {"formation_energy_eV_per_atom": -0.71, "energy_above_hull_meV_per_atom": 73, "cohesive_energy_eV_per_atom": 3.68, "band_gap_eV": 0.0, "states_at_fermi_level_per_eV_per_atom": 0.25, "unenhanced_sommerfeld_coefficient_mJ_per_K2_per_mol_of_atoms": 0.59, "density_g_per_cm3": 10.42, "volume_Å3_per_atom": 24.79, "magnetic_order": "none", "formation_energy_with_spin_orbit_eV_per_atom": -0.694, "band_gap_with_spin_orbit_eV": 0.0, "states_at_fermi_level_with_spin_orbit_per_eV_per_atom": 0.26, "dimensions_of_bonding": 3, "is_polar": false, "nearest_neighbours_Å": {"Au–Au": 2.75, "Ca–Au": 3.0, "Ba–Au": 3.25}, "neighbours": {"Ba": "12 Au (4 at 3.25 and 8 at 3.61 Å) and 2 Ba at 3.93 Å", "Ca": "10 Au (2 at 3.00, 4 at 3.13 and 4 at 3.14 Å)", "Au1": "3 Au (1 at 2.75 and 2 at 2.77 Å), 4 Ca at 3.13 Å and 2 Ba at 3.25 Å", "Au2": "4 Au (1 at 2.77, 2 at 2.91 and 1 at 3.16 Å), 3 Ca (1 at 3.00 and 2 at 3.14 Å) and 2 Ba at 3.61 Å"}, "shortest_distances_of_other_pairs_Å": {"Ca–Ca": 3.93}, "lowest_mixture_of_other_formulas": [{"formula": "BaCaAu4", "space_group": "P6/mmm", "share_of_atoms": 0.667, "formation_energy_eV_per_atom": -0.792, "structure_is_from": "Alexandria"}, {"formula": "CaAu2", "space_group": "Imma", "share_of_atoms": 0.333, "formation_energy_eV_per_atom": -0.763, "structure_is_from": "the Materials Project"}], "energy_above_that_mixture_meV_per_atom": 73}, "notes_on_the_results": {"notes": ["No lower state came from starting with parallel spins.", "Its electrons could fill whole bands, but these overlap the next by at least 1.07 eV."]}, "run_times": {"relaxation_and_ground_state": ["The learned potential PET-MAD, first guess at the structure, which DFT may not use (9 atoms): 13 s on 4 vCPUs (AMD EPYC).", "Our DFT code, r²SCAN single point, 5 runs (9 atoms): from 11 s (48 k-points, spin-polarised) to 27 s (400 k-points) on 4 vCPUs (AMD EPYC), summing to 81 s.", "Our DFT code, r²SCAN relaxation, 2 runs (9 atoms): 10 s (192 k-points, 5 steps) and 15 s (400 k-points, 4 steps) on 16 vCPUs (AMD EPYC).", "Our DFT code, r²SCAN single point with band energies (9 atoms, 225 k-points, bands at 193 k-points): 17 s on 16 vCPUs (AMD EPYC).", "Our DFT code, r²SCAN single point with density of states (9 atoms, 80 k-points, 640-point k-mesh for the density of states): 22 s on 4 vCPUs (AMD EPYC).", "Our DFT code, r²SCAN+SOC single point with density of states (9 atoms, 80 k-points, 640-point k-mesh for the density of states): 38 s on 16 vCPUs (AMD EPYC).", "Together these used 29 vCPU-minutes."]}}